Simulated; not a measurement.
{"formula": "MoSeS", "space_group": "P-3m1", "property": "point defect", "of": {"defect": "S on Mo's site"}, "method": {"name": "r²SCAN+rVV10 supercell at one k-point, searched from several starting structures in PBEsol, corrected for its size, and set against HSE06's band edges", "program": "VASP 6.6.1, with our DFT code for the band edges and the permittivity, and pydefect 0.10.1 for the correction"}, "notes": ["Charges from +2 to −2 were calculated, in a supercell of 54 atoms whose images lie 9.7 Å apart. There, at one mean-value k-point, away from Γ, VASP relaxed 19 defect structures with PBEsol, and then, with r²SCAN+rVV10, the best at each charge that the defect held. A relaxation stops, often at its first step in the second functional, once it is predicted to gain under 4 meV more in the first or 8 meV in the second, and that gain is counted. One that runs out of steps may have up to 50 meV left. The size correction (after Kumagai and Oba) uses a static permittivity of 6.3 to 15.8 by axis."], "caution": "Some of these results are doubtful; see the notes after them.", "structure": {"cell": {"a": 3.238, "c": 12.775}, "sites": [["Mo", "2d", "1/3", "2/3", 0.2401], ["Se", "2d", "1/3", "2/3", 0.6276], ["S", "2d", "1/3", "2/3", 0.8791]], "relaxed_in": "r²SCAN+rVV10", "starting_structure": "a calculated one from the Open Quantum Materials Database"}, "values": {"host_band_gap_eV": 1.26, "stable_charges": [0, -1, -2], "further_charges_may_be_stable": true, "transition_levels": [{"charges": "0/-1", "above_valence_band_eV": 0.7, "below_conduction_band_eV": 0.56}, {"charges": "-1/-2", "above_valence_band_eV": 1.23, "below_conduction_band_eV": 0.04}], "formation_energy_with_fermi_level_at_valence_band_top_eV": {"+2": 4.35, "+1": 4.02, "0": 3.78, "-1": 4.49, "-2": 5.71}, "formation_energy_with_fermi_level_in_mid_gap_eV": 3.78, "growth_for_these_energies": {"favours_the_defect": "most", "chemical_potentials_from_elements_at_0_K_eV": {"S": -0.35, "Mo": -2.27}, "in_equilibrium_with": ["the phases into which the crystal would decompose, in its place", "elemental Se", "solid MoS₂ from the Materials Project", "solid Mo₃Se₄S₂ from our own calculations"]}, "opposite_growth": {"chemical_potentials_from_elements_at_0_K_eV": {"S": -1.49, "Mo": 0.0}, "in_equilibrium_with": ["the phases into which the crystal would decompose, in its place", "elemental Mo", "solid MoS₂ from the Materials Project"], "adds_to_formation_energy_eV": 3.4}, "unpaired_electrons": {"0": 0, "-1": 1, "-2": 0}, "capture_of_a_carrier": {"charge_before": -1, "captures": "hole", "zero_phonon_line_eV": 0.7, "relaxation_energy_eV": 0.04, "mean_phonon_energy_meV": null, "huang_rhys_factor": null, "classical_barrier_to_nonradiative_capture_eV": null, "emission_peak_if_radiative_eV": 0.66, "emission_width_at_300_K_eV": 0.11}}, "ground_state": {"method": "r²SCAN+rVV10", "program": "our DFT code", "energy_above_hull_meV_per_atom": 10, "magnetic_order": "none"}, "notes_on_the_results": {"notes": ["Aligned by the mean electrostatic potential, HSE06's valence-band top lies 0.25 eV below r²SCAN+rVV10's, and its conduction-band bottom 0.18 eV above r²SCAN+rVV10's, whose gap is 0.83 eV with the supercell's settings. Unless it is said below, a deep level stays put while those edges move, so its depth changes by that edge's shift.", "No positive state was found to be stable in the gap (though the crossing (+1/0) lies only 0.24 eV inside the valence band).", "At a charge of 0, it has 2 S at 2.29 Å, 2 Se at 2.44 Å and 2 Mo at 2.61 Å, where Mo had 3 S at 2.41 Å and 3 Se at 2.52 Å (of which 1 Se is now 3.48 Å away and 1 S is now 2.86 Å away), and lies 0.8 Å off the site. At a charge of −1, with one unpaired electron and 69% of the atoms' spin on two Mo, it has 2 S at 2.28 Å, 2 Se at 2.47 Å and 2 Mo at 2.61 Å, where Mo had 3 S at 2.41 Å and 3 Se at 2.52 Å (of which 1 Se is now 3.36 Å away and 1 S is now 2.99 Å away), and lies 0.8 Å off the site. At a charge of −2, it has 2 S at 2.27 Å, 2 Se at 2.50 Å and 2 Mo at 2.62 Å, where Mo had 3 S at 2.41 Å and 3 Se at 2.52 Å (of which 1 Se is now 3.33 Å away and 1 S is now 3.04 Å away), and lies 0.8 Å off the site.", "These energies put the crystal 10 meV per atom above its competing phases of other formulas, which is within the functional's error, so it is taken as level with them, which narrows the chemical potentials' range or fixes them.", "At a charge of −1 the defect can capture a hole from the valence-band top, which frees 0.70 eV. The atoms then move, by 2.1 amu^½ Å in mass-weighted distance, and give 0.04 eV to phonons, so the emission peaks at 0.66 eV. They relax too little within the cell for the phonons' energy to be told from noise, but by a classical estimate the band is 0.11 eV wide at half its height at 300 K. As it came, that energy is 31 meV, for a Huang–Rhys factor of 1.4, which is only for information. The two states' parabolas cross 2.5 eV up, which is the classical barrier to capture without light. Any error in HSE06's gap passes into these energies. With so little relaxation the barrier can't be told from noise either. In our tests in GaN, this method's emission peaks were 0.15 to 0.9 eV too low.", "That near the conduction-band bottom, and at so high a charge, (−1/−2) may not lie in the gap at all, given the error of the correction for the cell's size.", "The charge +1 would be stable if its energy weren't taken to move with the valence-band top from r²SCAN to HSE06. In our runs HSE06 gave about two thirds of such defects a positive charge, so any level near that band may be wrong, and +1 may be stable.", "At a charge of +2 and +1, where it isn't stable, the last carriers may be the band's own, which only so small a cell holds near the defect. The level (−1/−2) lies inside r²SCAN's own conduction band, and would leave the gap if it moved with that edge to HSE06's. Only the nearest neighbours are listed, so longer bonds may be left out.", "The remaining notes are on the crystal's structure and ground state.", "At its size, the gap in r²SCAN+rVV10 is typically 20 to 40% too narrow, by our tests, and can be under half the real one."], "on_the_method": {"known_error": "This sort of defect wasn't checked systematically, but donors' levels deeper than 0.1 eV were 0.4 eV from measured ones on average, and anion vacancies' 0.6 eV; formation energies were 0.5 eV off for Schottky and Frenkel pairs, nearly all in halides, and a like calculation of neutral oxygen vacancies was 0.8 eV off."}}, "run_times": {"this_property": ["Our DFT code, r²SCAN single point, 2 runs (6 atoms): 5 s (98 k-points) and 9 s (432 k-points) on 4 vCPUs.", "Our DFT code, r²SCAN single point with band energies, 3 runs (6 atoms, 225 k-points): from 5 s (bands at 21 k-points) to 13 s (bands at 179 k-points) on 4 vCPUs (AMD EPYC), summing to 26 s.", "Our DFT code, HSE06 single point with band energies (6 atoms, 225 k-points, bands at 1 k-point): 59 s on 16 vCPUs (AMD EPYC).", "Our DFT code, HSE06 single point (6 atoms, 225 k-points): 38 s on 16 vCPUs (AMD EPYC).", "Our DFT code, r²SCAN single point with band energies (6 atoms, 225 k-points, bands at 4 k-points): 6 s on 4 vCPUs (AMD EPYC).", "Our DFT code, r²SCAN DFPT Γ-point phonons, permittivity and Born charges with their ground state (6 atoms, 225 k-points, further k-points of its own for the field's response): 25 s on 16 vCPUs (AMD EPYC).", "pydefect, finite-size charge corrections, 19 runs: 2 to 3 s each on 4 vCPUs, summing to 40 s.", "Its runs, timed or not, include those on the perfect crystal, and any on an element, but not those behind its hull of competing phases."]}}